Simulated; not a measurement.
{"formula": "AlO(OH)", "space_group": "Pmn2_1", "property": "relaxed structure and ground state", "method": {"name": "r²SCANh", "program": "dft", "in_general": "The crystal is relaxed with density functional theory in a plane-wave PAW code, using r²SCANh, a hybrid of r²SCAN with a tenth of exact exchange, with spin. DFT starts from a learned potential's guess (PET-MAD or PET-OMat) where that lies near the starting structure, and from the starting structure too where the guess goes far. A few collinear magnetic orders are tried wherever a moment survives, and the relaxation keeps the starting symmetry unless such an order lowers it. All this is at 0 K, for perfectly ordered crystals, without zero-point energy, spin–orbit coupling, a Hubbard U or long-range dispersion forces. Here r²SCAN relaxes each crystal first and searches its magnetic orders. r²SCANh then relaxes it again on a coarser k-mesh, and its energy is corrected to the usual mesh by the change that r²SCAN shows between the two. That leaves an error of about 2 meV per atom in an insulator, and up to 20 in a metal. Where both functionals give a crystal no moments and a gap of over 0.15 eV, and r²SCAN shows that the coarser mesh displaces its structure, that is corrected in the same way."}, "values": {"volume_Å3_per_atom": 7.0, "density_g_per_cm3": 3.56, "formation_energy_eV_per_atom": -2.494, "band_gap_eV": 7.87, "least_direct_gap_eV": 7.87, "magnetic_order": "none"}, "structure": {"cell": {"a": 2.824, "b": 4.219, "c": 4.703}, "sites": [["Al", "2a", 0, 0.2229, 0], ["O", "2a", 0, 0.0003, 0.3408], ["O", "2a", 0, 0.5014, 0.6455], ["H", "2a", 0, 0.3084, 0.5181]], "relaxed_in": "r²SCANh", "starting_structure": "a measured one from the Crystallography Open Database", "before_relaxation": {"space_group": "Pmn2_1", "cell": {"a": 2.832, "b": 4.224, "c": 4.712}, "sites": [["Al", "2a", 0, 0.2251, 0], ["O", "2a", 0, 0.0013, 0.344], ["O", "2a", 0, 0.5008, 0.647], ["H", "2a", 0, 0.3002, 0.5166]]}}, "measured": ["Measured at an unlisted temperature: a = 2.832 Å, b = 4.224 Å and c = 4.712 Å (Komatsu et al., Physics and Chemistry of Minerals 38, 727, 2011; COD 1544547). That crystal was made under high pressure. The relaxed volume is 0.6% smaller. In the measured cell, the relaxed fractional coordinates put every atom within 0.04 Å of its measured place."], "notes_on_the_results": {"notes": ["Relaxed AlO(OH): space group Pmn2_1, 8 atoms in the primitive cell, 7.00 Å³ per atom, 3.56 g/cm³", "Neighbours: Al has 6 O (3 at 1.86, 2 at 1.95 and 1 at 2.04 Å) [AlO₆ octahedron, angles 84 to 99°]. O1 has 1 H at 1.54 Å on another atom and 3 Al at 1.86 Å. O2 has 1 H at 1.01 Å and 3 Al (2 at 1.95 and 1 at 2.04 Å). H has 1 O at 1.01 Å, and faces 1 O at 1.54 Å (O–H···O 176°). The shortest Al–Al distance is 2.82 Å.", "Formation energy: −2.494 eV per atom, from fcc Al (space group Fm-3m), O₂ molecules and H₂ molecules.", "Magnetism: no moments.", "r²SCAN had relaxed the crystal to 7.05 Å³ per atom.", "Band gap (r²SCANh): 7.87 eV, direct, at Γ. On this structure r²SCAN's gap is 6.94 eV, and direct."]}, "run_times": {"this_calculation": ["r²SCAN single point, 4 runs (8 atoms): from 4 s (54 k-points) to 6 s (672 k-points) on 4 vCPUs (AMD EPYC), summing to 21 s.", "r²SCAN relaxation (8 atoms, 144 k-points, 6 steps): 9 s on 4 vCPUs (AMD EPYC).", "r²SCANh relaxation (8 atoms, 54 k-points, 7 steps): 10 s on 16 vCPUs (Intel Xeon).", "r²SCAN single point with band energies, 2 runs (8 atoms, 160 k-points): 4 s (bands at 16 k-points) and 5 s (bands at 198 k-points) on 4 vCPUs (AMD EPYC).", "r²SCANh single point with band energies (8 atoms, 108 k-points, bands at 1 k-point): 5 s on 16 vCPUs (AMD EPYC).", "Together these used 6.6 vCPU-minutes."]}}